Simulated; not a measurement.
{"formula": "MnGa2F6", "space_group": "C2/c", "property": "Bader charges", "method": {"name": "r²SCAN+U (U = 1.7 eV on Mn), with Bader's analysis of the density", "program": "our DFT code", "known_error": "In our tests on over 100 crystals, our DFT code's and VASP's mean charges of an element differed by 0.01 e in the median, and by about 0.3 e at most, in perchlorates, where our DFT code's match a calculation with all the electrons."}, "notes": ["A Bader charge is not an oxidation state: in a salt it's usually smaller, and in an alloy it also counts how the atoms share the space.", "Our own script averages the atoms' charges, and gives any maximum of the density on a bond between two like atoms of a non-metal or metalloid to those atoms.", "The remaining notes are on the crystal's structure and ground state.", "In our tests on five chlorides and bromides, the gap in r²SCAN with a U was up to 1.5 eV too narrow. We have tested no fluoride, whose gap may be several eV too narrow.", "r²SCAN+U can choose the wrong magnetic order, or give one to a crystal that really has none."], "structure": {"cell": {"a": 10.929, "b": 7.982, "c": 6.862, "beta": 116.13}, "sites": [["Mn", "4e", 0, 0.2355, 0.25], ["Ga", "8f", 0.2125, 0.1708, 0.8358], ["F", "8f", 0.0713, 0.2527, 0.5903], ["F", "8f", 0.1428, 0.0415, 0.3032], ["F", "8f", 0.1608, 0.3851, 0.2614]], "relaxed_in": "r²SCAN+U (U = 1.7 eV on Mn)", "starting_structure": "a calculated one from the Alexandria database"}, "values": {"mean_charges_e": {"Mn": 1.69, "Ga": 1.49, "F": -0.78}, "mean_basin_volumes_Å3": {"Mn": 10.2, "Ga": 13.8, "F": 15.8}}, "ground_state": {"method": "r²SCAN+U", "program": "our DFT code", "energy_above_hull_meV_per_atom": 30, "magnetic_order": "antiferromagnetic"}, "run_times": {"this_property": ["Our DFT code, r²SCAN+U single point with Bader charges (36 atoms, 72 k-points, spin-polarised): 77 s on 16 vCPUs (AMD EPYC)."]}}